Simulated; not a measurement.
{"formula": "CdC4N2H4Cl2", "space_group": "C2/m", "property": "Seebeck coefficient against doping and temperature", "of": {"carriers": "electrons"}, "method": {"name": "Boltzmann equation at a constant relaxation time, on HSE06's bands with spin–orbit coupling, as our own script fitted them to its levels and r²SCAN's", "program": "The DFT code and BoltzTraP2 26.3.1", "known_error": "In our only tests with gaps over 1 eV in r²SCAN, on three oxides and TiCoSb, whose gaps reach 2.2 eV, it fell short of all 14 measured coefficients, typically by a third."}, "notes": ["BoltzTraP2 interpolated the bands from 260 k-points that symmetry leaves distinct, and misses further points near the edges by about 1 meV.", "Each mass is that of one parabolic band with as many electrons and the same conductivity or Seebeck coefficient.", "The values without an axis are for grains of all orientations side by side. In so low a symmetry the axes are the conductivity's principal ones, which are found anew at each doping and temperature.", "While one sign of carrier conducts, the coefficient depends on how the relaxation time changes with energy, and not on its length. The second set of values has scattering in proportion to the density of states, which in doped crystals missed measurements by more, nearly always falling short, and sometimes had the wrong sign.", "The highest power factor is sought among the dopings of 10¹⁷ to 10²¹ per cm³ that give the coefficient the carriers' own sign, and leave the Fermi level within 0.5 eV of the gap.", "Doping only moves the Fermi level in the static crystal's bands, which is crude at 10²¹ per cm³. Phonon drag and polarons are left out, and whether the crystal can be so doped or so heated isn't calculated.", "The remaining notes are on the crystal's structure and ground state.", "The gap in r²SCAN+rVV10 is typically 20 to 30% too narrow, by our tests."], "caution": "Some of these results are doubtful; see the notes after them.", "values": {"net_doping_per_cm3": [1e+18, 1e+19, 1e+20, 1e+21], "seebeck_coefficient_microvolt_per_K": {"300 K": [-565, -368, -182, -50], "600 K": [-656, -458, -264, -93], "900 K": [-706, -507, -310, -125]}, "seebeck_coefficient_with_scattering_by_density_of_states_microvolt_per_K": {"300 K": [-506, -310, -129, 1], "600 K": [-594, -396, -202, -31], "900 K": [-646, -448, -251, -68]}, "seebeck_coefficient_by_axis_microvolt_per_K": {"best conducting": {"300 K": [-562, -365, -179, -44], "600 K": [-647, -449, -254, -86], "900 K": [-695, -497, -301, -129]}, "second": {"300 K": [-565, -368, -181, -68], "600 K": [-681, -484, -290, -118], "900 K": [-735, -537, -339, -135]}, "third": {"300 K": [-573, -376, -191, -42], "600 K": [-648, -450, -254, -74], "900 K": [-689, -491, -293, -100]}}, "conductivity_over_relaxation_time_1e18_per_ohm_m_s": {"300 K": [0.016, 0.16, 1.5, 10], "600 K": [0.012, 0.12, 1.2, 8.3], "900 K": [0.0089, 0.089, 0.86, 6.6]}, "conductivity_over_relaxation_time_by_axis_1e18_per_ohm_m_s": {"best conducting": {"300 K": [0.025, 0.25, 2.4, 15], "600 K": [0.019, 0.19, 1.8, 12], "900 K": [0.013, 0.13, 1.3, 9.6]}, "second": {"300 K": [0.011, 0.11, 1.0, 8.3], "600 K": [0.009, 0.09, 0.89, 7.4], "900 K": [0.0076, 0.076, 0.75, 6.2]}, "third": {"300 K": [0.01, 0.1, 1.0, 6.9], "600 K": [0.0083, 0.082, 0.79, 5.3], "900 K": [0.0058, 0.057, 0.55, 3.9]}}, "fermi_level_above_the_conduction_band_bottom_eV": {"300 K": [-0.11, -0.05, 0.03, 0.16], "600 K": [-0.28, -0.16, -0.03, 0.14], "900 K": [-0.47, -0.29, -0.11, 0.1]}, "conductivity_mass_in_electron_masses": {"300 K": [1.8, 1.8, 1.9, 2.8], "600 K": [2.3, 2.3, 2.4, 3.4], "900 K": [3.2, 3.2, 3.3, 4.3]}, "seebeck_mass_in_electron_masses": {"300 K": [1.7, 1.8, 1.8, 1.7], "600 K": [1.8, 1.8, 1.8, 1.6], "900 K": [1.7, 1.7, 1.7, 1.6]}, "highest_power_factor_over_relaxation_time_1e10_W_per_m_K2_s": {"300 K": 5.1, "600 K": 10, "900 K": 12}, "doping_at_that_power_factor_per_cm3": {"300 K": 2e+20, "600 K": 3e+20, "900 K": 5e+20}, "seebeck_coefficient_at_that_power_factor_microvolt_per_K": {"300 K": -149, "600 K": -173, "900 K": -184}, "gap_of_these_bands_eV": 3.84}, "structure": {"cell": {"a": 11.722, "b": 7.524, "c": 3.725, "beta": 94.37}, "sites": [["Cd", "2a", 0, 0, 0], ["C", "8j", 0.0912, 0.4078, 0.9104], ["N", "4g", 0, 0.3164, 0], ["H", "8j", 0.1647, 0.3332, 0.8348], ["Cl", "4i", 0.1578, 0, 0.537]], "relaxed_in": "r²SCAN+rVV10", "starting_structure": "a measured one from the Crystallography Open Database"}, "ground_state": {"method": "r²SCAN+rVV10", "program": "dft", "energy_above_hull_meV_per_atom": 196, "magnetic_order": "none"}, "notes_on_the_results": {"notes": ["The bands are r²SCAN's, corrected by a fit to HSE06's own levels at 80 k-points. Near the edges the fit misses a point that is left out of it by about 9 meV, on average.", "The bands have a gap of 3.84 eV, against a gap of 2.83 eV in r²SCAN with spin–orbit coupling.", "Within 0.3 eV of their bottom, the conduction bands have minima at the zone-boundary point k = (1, 0, −0.5) (one valley). Here k is in the reciprocal axes of the conventional cell. Near the valence band's top the fit misses one of HSE06's own levels by 44 meV. Valleys with a barrier of under 15 meV between them count as one."]}, "run_times": {"this_property": ["r²SCAN single point, 2 runs (13 atoms): 7 s (54 k-points) and 14 s (240 k-points) on 4 vCPUs (AMD EPYC).", "r²SCAN single point with band energies (13 atoms, 54 k-points, bands at 118 k-points): 6 s on 16 vCPUs (AMD EPYC).", "r²SCAN single point with band energies, 2 runs (13 atoms, 54 k-points): 6 s (bands at 35 k-points) and 6 s (bands at 15 k-points) on 4 vCPUs (AMD EPYC).", "r²SCAN+SOC single point with band energies, 5 runs (13 atoms, 54 k-points): from 6 s (bands at 14 k-points) to 34 s (bands at 204 k-points) on 16 vCPUs, summing to 71 s.", "Gaussian-process model of a hybrid's correction to the bands, 4 runs: 1 to 2 s each on 4 vCPUs (AMD EPYC), summing to 6 s.", "HSE06+SOC single point with band energies, 3 runs (13 atoms, 36 k-points, light settings): from 42 s (bands at 26 k-points) to 54 s (bands at 20 k-points) on 16 vCPUs, summing to 2.3 min.", "BoltzTraP2, band interpolation and Boltzmann transport (13 atoms, 8 bands, 260 irreducible k-points): 6 s on 4 vCPUs (AMD EPYC).", "BoltzTraP2, band interpolation and search for valleys (13 atoms, 8 bands, 260 irreducible k-points): 3 s on 4 vCPUs (AMD EPYC).", "Together these used 61 vCPU-minutes."]}}